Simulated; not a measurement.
{"formula": "SrYAlS4", "space_group": "P2_1/m", "property": "phonon spectrum", "method": {"name": "harmonic phonons by finite displacements in r²SCAN", "program": "Our DFT code for the forces and phonopy 4.13 for the interpolation, with our own scripts for the force constants and sums", "known_error": "In our tests of r²SCAN, 11 of 136 crystals with a measured structure had an imaginary mode, and in 7 crystals whose lowest mode was at 20i to 73i cm⁻¹, VASP's lay within 9 cm⁻¹ of it."}, "notes": ["The force constants are from frozen waves at 8 distinct wavevectors, on a superlattice that is at least 13 Å across.", "The LO–TO splitting is from Born charges and ε∞ found by perturbation theory in our DFT code with r²SCAN.", "The optical frequencies at Γ are without the shift of the longitudinal modes.", "The zone's boundary is listed only where a wave doubles the cell.", "The dispersion's lines are in the reciprocal axes of the conventional cell, and run from Γ up to the wave that doubles the primitive cell. A point with * is interpolated, which is least sure for the lowest branches, and can make a real mode imaginary. At ζ = 0 the longitudinal modes have their shift for that direction.", "A negative frequency is an imaginary one.", "Wavevectors q are in the reciprocal axes of the conventional cell.", "The remaining notes are on the crystal's structure and ground state.", "The gap in r²SCAN is typically 20 to 30% too narrow, by our tests."], "caution": "Some of these results are doubtful; see the notes after them.", "structure": {"cell": {"a": 6.511, "b": 6.645, "c": 8.015, "beta": 107.18}, "sites": [["Sr", "2e", 0.2481, 0.25, 0.4388], ["Y", "2e", 0.28, 0.25, 0.947], ["Al", "2e", 0.7407, 0.25, 0.8196], ["S", "2e", 0.9403, 0.25, 0.6399], ["S", "2e", 0.9482, 0.25, 0.0919], ["S", "4f", 0.4983, 0.0024, 0.2292]], "relaxed_in": "r²SCAN", "starting_structure": "a calculated one from the Alexandria database"}, "values": {"has_imaginary_modes": true, "most_imaginary_frequency_cm-1": -76, "most_imaginary_at": "Γ", "highest_frequency_cm-1": 528, "optical_frequencies_at_gamma_cm-1": [-76, 22, 39, 80, 91, 96, 99, 103, 109, 116, 121, 128, 151, 157, 167, 168, 177, 180, 182, 182, 192, 203, 206, 207, 219, 231, 245, 260, 273, 292, 302, 384, 386, 424, 428, 488, 490, 500, 501], "highest_longitudinal_frequency_at_gamma_cm-1": 528, "frequencies_at_zone_boundary_cm-1": {"q = (1/2, 0, 1/2)": [-74, -38, 32, 39, 60, 63, 77, 87, 105, 108, 111, 115, 116, 125, 134, 137, 149, 171, 177, 179, 181, 186, 187, 195, 202, 204, 208, 209, 242, 244, 270, 280, 291, 310, 384, 384, 425, 428, 492, 495, 502, 520], "q = (1/2, 0, 0)": [-73, -46, 29, 39, 80, 81, 83, 93, 96, 98, 110, 111, 117, 126, 128, 129, 151, 165, 173, 174, 180, 181, 186, 191, 202, 209, 216, 216, 238, 254, 259, 281, 288, 316, 385, 386, 424, 430, 488, 491, 515, 517], "q = (0, 0, 1/2)": [-72, 18, 34, 55, 58, 61, 72, 89, 91, 105, 106, 120, 122, 123, 124, 149, 158, 169, 175, 176, 178, 186, 187, 203, 206, 206, 206, 213, 232, 247, 272, 273, 294, 302, 385, 386, 425, 426, 492, 494, 500, 522], "q = (0, 1/2, 0)": [19, 19, 54, 54, 62, 62, 84, 84, 98, 98, 108, 108, 119, 119, 142, 142, 169, 169, 176, 176, 187, 187, 196, 196, 213, 213, 225, 225, 250, 250, 261, 261, 282, 282, 377, 377, 450, 450, 489, 489, 492, 492], "q = (0, 1/2, 1/2)": [31, 31, 48, 48, 77, 77, 93, 93, 101, 101, 109, 109, 117, 117, 135, 135, 170, 170, 179, 179, 191, 191, 197, 197, 218, 218, 224, 224, 248, 248, 258, 258, 276, 276, 377, 377, 444, 444, 488, 488, 501, 501], "q = (1/2, 1/2, 0)": [51, 51, 65, 65, 73, 73, 87, 87, 89, 89, 116, 116, 120, 120, 130, 130, 161, 161, 178, 178, 186, 186, 202, 202, 211, 211, 230, 230, 240, 240, 265, 265, 282, 282, 377, 377, 445, 445, 490, 490, 499, 499], "q = (1/2, 1/2, 1/2)": [55, 55, 58, 58, 72, 72, 82, 82, 98, 98, 108, 108, 125, 125, 132, 132, 164, 164, 178, 178, 184, 184, 205, 205, 211, 211, 228, 228, 238, 238, 265, 265, 283, 283, 376, 376, 445, 445, 490, 490, 498, 498]}, "dispersion_cm-1": {"(ζ, 0, 0)": {"ζ = 0": [-76, 0, 0, 0, 22, 39, 80, 91, 98, 99, 103, 109, 116, 121, 128, 151, 157, 167, 168, 180, 181, 182, 183, 203, 206, 207, 219, 223, 231, 256, 273, 274, 292, 317, 384, 388, 424, 428, 488, 491, 501, 528], "ζ = 1/4*": [-75, -32, 30, 37, 47, 67, 79, 92, 97, 100, 101, 112, 114, 125, 129, 142, 153, 164, 174, 175, 179, 180, 189, 202, 204, 208, 212, 218, 239, 255, 262, 281, 289, 317, 384, 387, 424, 429, 488, 491, 506, 524], "ζ = 1/2": [-73, -46, 29, 39, 80, 81, 83, 93, 96, 98, 110, 111, 117, 126, 128, 129, 151, 165, 173, 174, 180, 181, 186, 191, 202, 209, 216, 216, 238, 254, 259, 281, 288, 316, 385, 386, 424, 430, 488, 491, 515, 517]}, "(0, ζ, 0)": {"ζ = 0": [-11, 0, 0, 0, 22, 68, 80, 91, 96, 99, 103, 109, 117, 121, 128, 151, 158, 168, 168, 177, 180, 182, 182, 192, 203, 207, 219, 231, 245, 247, 260, 273, 292, 302, 384, 386, 428, 452, 488, 490, 500, 501], "ζ = 1/4*": [-26, 29, 35, 43, 50, 77, 85, 89, 95, 95, 99, 107, 115, 127, 132, 149, 159, 173, 175, 177, 179, 182, 192, 193, 201, 211, 221, 230, 246, 250, 258, 269, 287, 295, 380, 381, 437, 453, 489, 489, 496, 497], "ζ = 7/24*": [-26, 34, 38, 47, 53, 76, 85, 87, 96, 97, 99, 108, 115, 126, 133, 149, 160, 174, 177, 178, 179, 183, 193, 195, 202, 213, 221, 230, 246, 251, 257, 268, 285, 292, 380, 380, 440, 453, 489, 489, 495, 496], "ζ = 1/2": [19, 19, 54, 54, 62, 62, 84, 84, 98, 98, 108, 108, 119, 119, 142, 142, 169, 169, 176, 176, 187, 187, 196, 196, 213, 213, 225, 225, 250, 250, 261, 261, 282, 282, 377, 377, 450, 450, 489, 489, 492, 492]}, "(0, 0, ζ)": {"ζ = 0": [-76, 0, 0, 0, 22, 39, 80, 91, 96, 99, 103, 109, 116, 121, 128, 157, 164, 167, 168, 179, 180, 182, 191, 203, 206, 207, 219, 220, 231, 248, 270, 273, 292, 307, 384, 386, 424, 428, 488, 496, 501, 522], "ζ = 1/4*": [-74, 17, 33, 34, 38, 58, 74, 88, 96, 97, 105, 111, 120, 123, 127, 158, 159, 168, 171, 176, 179, 182, 191, 205, 206, 207, 211, 216, 232, 247, 271, 273, 293, 305, 384, 386, 424, 427, 489, 495, 501, 522], "ζ = 1/2": [-72, 18, 34, 55, 58, 61, 72, 89, 91, 105, 106, 120, 122, 123, 124, 149, 158, 169, 175, 176, 178, 186, 187, 203, 206, 206, 206, 213, 232, 247, 272, 273, 294, 302, 385, 386, 425, 426, 492, 494, 500, 522]}}, "density_of_states": {"bin_width_cm-1": 40, "percent_of_modes": [4, 10, 16, 8, 17, 13, 8, 5, 0, 5, 3, 2, 9, 0], "percent_imaginary": 1.9}, "mean_frequency_cm-1": null, "zero_point_energy_meV_per_atom": null, "vibrational_entropy_J_per_K_mol_atoms": null, "isochoric_heat_capacity_J_per_K_mol_atoms": null}, "ground_state": {"method": "r²SCAN", "program": "our DFT code", "energy_above_hull_meV_per_atom": 67, "magnetic_order": "none"}, "notes_on_the_results": {"notes": ["There are imaginary modes at 4 of the 8 wavevectors that were calculated. The lowest calculated mode is 76i cm⁻¹ at Γ. It has 81% of its kinetic energy on S and 15% on Y, and moves the atoms mostly along b. S moves furthest. So the crystal would distort at 0 K, unless zero-point motion prevents it. Heat can make such a structure stable, which harmonic phonons can't show.", "The sums over the modes don't count as values, since they need every mode to be real. With every imaginary mode, which is 1.9% of all, taken as a real one of the same size, the sums over the zone give a mean frequency of 212 cm⁻¹, a zero-point energy of 39.5 meV per atom, and at 298 K an entropy of 31.7 and a heat capacity of 22.3 J/(K·mol of atoms). The lowest gap in the spectrum runs from 317 to 376 cm⁻¹."]}, "run_times": {"this_property": ["Our DFT code, r²SCAN single point (14 atoms, 96 k-points): 27 s on 4 vCPUs (AMD EPYC).", "Our DFT code, r²SCAN single point, 109 runs: from 10 s (14 atoms, 96 k-points) to 32 s (28 atoms, 48 k-points) on 16 vCPUs (AMD EPYC), summing to 35 min.", "Our DFT code, r²SCAN DFPT permittivity and Born charges with their ground state (14 atoms, 48 k-points, further k-points of its own for the field's response): 23 s on 16 vCPUs (AMD EPYC).", "phonopy, phonon spectrum and thermal properties from given force constants (14 atoms): 3 s on 4 vCPUs (AMD EPYC).", "phonopy, phonon density of states from given force constants (14 atoms): 2 s on 4 vCPUs (AMD EPYC).", "phonopy, phonon dispersion from given force constants (14 atoms): 2 s on 4 vCPUs (AMD EPYC).", "Together these used 9.5 vCPU-hours."]}}